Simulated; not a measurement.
{"formula": "ScMgRu", "space_group": "Cmcm", "property": "Mössbauer parameters", "of": {"nucleus": "99Ru"}, "method": {"name": "r²SCAN", "program": "dft", "known_error": "In our tests its isomer shifts missed 11 measured ones by 0.06 mm/s on average, of a range of 1.9."}, "notes": ["The parameters are for atoms at rest. Velocities are for the γ ray of 89.4 keV. The coupling is eQVzz, for the excited level's tabulated quadrupole moment Q of +231 mb (Stone, IAEA, INDC(NDS)-0833, 2021).", "The isomer shift is against Ru metal, from the density at the nucleus by a straight line that is fitted to the measured shifts of 11 sites. Four of those are complex ions, which we calculated in salts of our own choice. We haven't compared this nucleus's calculated couplings with measured ones."], "values": {"sites": {"Ru": {"isomer_shift_mm_per_s": -0.22, "quadrupole_coupling_mm_per_s": 0.44, "Vzz_1e21_V_per_m2": 5.64, "asymmetry": 0.46, "Vzz_axis": "along c"}}}, "structure": {"cell": {"a": 3.297, "b": 14.198, "c": 4.523}, "sites": [["Sc", "4c", 0, 0.0732, 0.25], ["Mg", "4c", 0, 0.7672, 0.25], ["Ru", "4c", 0, 0.4175, 0.25]], "relaxed_in": "r²SCAN", "starting_structure": "a calculated one from the Alexandria database"}, "ground_state": {"method": "r²SCAN", "program": "dft", "energy_above_hull_meV_per_atom": 36, "magnetic_order": "none"}, "notes_on_the_results": {"notes": ["By Löwdin's projections, Ru's d orbitals hold 7.79 electrons, and dxy + dx²−y² − (dxz + dyz)/2 − dz² is −0.01, with z along the axis of Vzz. These counts move charge from anions to cations, so they compare only between sites with like neighbours, and to about 0.03 electron. A positive imbalance makes Vzz more positive, but uneven p orbitals, which aren't counted, often outweigh it."]}, "run_times": {"this_property": ["r²SCAN single point with electric field gradients (6 atoms, 4,200 k-points): 17 s on 16 vCPUs (AMD EPYC).", "r²SCAN single point with electric field gradients (6 atoms, 1,800 k-points): 27 s on 4 vCPUs (AMD EPYC).", "r²SCAN single point (6 atoms, 900 k-points): 14 s on 4 vCPUs (AMD EPYC).", "Together these used 7.3 vCPU-minutes."]}}